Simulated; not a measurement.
{"formula": "Ti2Zn3Ga3", "space_group": "Pmmm", "property": "optical response and colour of a metal", "method": {"name": "r²SCAN", "program": "dft", "known_error": "In our tests on 21 metals, its reflectance near 633 nm missed the measured one by 4 percentage points in the median, but by 19 to 28 in copper, TiN and AuAl₂, and in an earlier test by 38 in VN."}, "notes": ["The spectrum is that of independent particles, without local fields or spin–orbit coupling. The free electrons' damping isn't calculated, but taken as 0.1 eV. The transitions between bands are smeared by 0.1 eV, and their lifetimes, which would smooth peaks and dips, are left out.", "A reflectance is a flat surface's at normal incidence, and the colour is that of its mirror reflection in daylight. They and ε are means over polarisations. The film is free-standing and has that mean ε, and the sunlight is AM1.5G. The sphere is far smaller than the wavelength, and a value for a range is a mean over photon energy.", "The lowest plasmon is taken as the first energy at which ε₁ rises through zero with an ε₂ under 2, or under 5 if that zero is sharp. The strongest peak of energy loss can lie far higher. Over 8 eV ε₁ often grazes zero, so the plasmon can be many eV wide, and another zero could have counted. Its energy hasn't been tested against measurement."], "structure": {"cell": {"a": 3.888, "b": 3.94, "c": 7.694}, "sites": [["Ti", "2q", 0, 0, 0.2543], ["Zn", "1e", 0, 0.5, 0], ["Zn", "2t", 0.5, 0.5, 0.243], ["Ga", "1b", 0.5, 0, 0], ["Ga", "1d", 0.5, 0, 0.5], ["Ga", "1g", 0, 0.5, 0.5]], "relaxed_in": "r²SCAN", "starting_structure": "a calculated one from the Open Quantum Materials Database"}, "values": {"unscreened_plasma_energy_of_free_electrons_eV": 4.95, "least_unscreened_plasma_energy_over_polarisations_eV": 4.85, "polarisation_of_plasmon_and_onset": "none, as they are those of the mean ε", "lowest_plasmon_eV": 15.05, "interband_onset_eV": null, "reflectance_percent": {"450 nm": 48, "550 nm": 52, "633 nm": 50, "650 nm": 50}, "permittivity_at_633_nm": {"ε1": 9.8, "ε2": 21}, "interband_ε2": {"0.5 eV": 10, "0.75 eV": 10, "1 eV": 12, "1.25 eV": 15, "1.5 eV": 18, "2 eV": 21, "3 eV": 14, "5 eV": 17}, "colour_CIELAB": {"L*": 77, "a*": -3, "b*": 3, "C*": 5}, "sunlight_absorbed_by_an_opaque_piece_percent": 48, "daylight_through_a_10_nm_film_percent": 20, "width_of_hyperbolic_range_eV": 0.0, "absorption_of_a_small_sphere_in_water_um2_per_um3": {"400 to 700 nm": 12, "700 to 1350 nm": 5.7}, "mean_interband_ε2_from_800_to_2500_nm": 13}, "ground_state": {"method": "r²SCAN", "program": "dft", "energy_above_hull_meV_per_atom": 0, "magnetic_order": "none"}, "notes_on_the_results": {"notes": ["The free electrons' plasma energy is 4.95 eV (5.1 along a, 4.9 along b and 4.9 along c). The mean ε₁ first rises through zero at 0.98 eV, but with an ε₂ of 15 that is too damped to count as a plasmon. The lowest zero that is sharp, or has little loss, is the plasmon at 15.05 eV.", "Up to 8 eV, the mean ε₂ of the transitions between bands has local peaks of 22 at 2.2 eV and 21 at 4.3 eV. It is already over 1 at 0.3 eV, the lowest energy that is looked at, so no onset is given. A clear window, in which it stays under 1 just above the plasmon, is looked for only where the plasmon lies under 5 eV.", "Between 0.5 and 5 eV, a small sphere of it in water absorbs with its most prominent peak at 0.94 eV, where its cross-section for each volume is 7.0 μm² per μm³ and ε is −1.7 + 13i for the polarisation that absorbs most. By 5 eV that cross-section has risen further, to 31. The sphere's plasmon needs ε₁ near −3.5 and a small ε₂.", "From 4.34 eV to 4.69 eV, ε₁ is negative for one polarisation and positive for another. But to count as hyperbolic it has to be larger in size than ε₂ in both, and no such range is 0.05 eV wide. Within that stretch it comes nearest at 4.50 eV, where ε is −1.7 + 21i along a, −2.3 + 20i along b and 2.5 + 21i along c."]}, "run_times": {"this_property": ["r²SCAN single point with independent-particle optics (8 atoms, 540 k-points, 47 empty bands, k·p interpolation between the k-points): 16 min on 4 vCPUs (AMD EPYC)."]}}